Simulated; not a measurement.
{"material": "amorphous SiO₂/largely crystalline HfO₂ with an oxide layer of Pm, at 3.6×10¹⁴ cations/cm²", "family": "thinner and thicker dipole layers between amorphous silica and largely crystalline hafnia", "design": {"dopant": "Pm", "codopant": null, "share": 50, "cations": 4}, "added_cations_1e14_per_cm2": {"Pm": 3.63}, "method": "Learned potentials made this structure. NEP89 quenched the two films, and PET-MAD relaxed them, and then, with every mass set to 25 u, melted the middle of the stack at 5000 K, held it at 3200 K for 4.5 ps, cooled it to 1400 K in 9 ps and then to 100 K, and relaxed it. r²SCAN in our DFT code at 500 eV (PAW, Γ point, dipole correction) then relaxed it for up to 12 steps, towards 0.12 eV/Å. Atoms tagged 0 stayed where the potentials put them, and those tagged 2 moved as one body. The undoped stacks' and crystalline oxides' values were calculated beforehand in our DFT code, with the same PAW files. A threshold shift is the vacuum step of a blank, which is the same stack with a layer of HfO₂, less this stack's. The learned potential is poor for open 4f shells, so it melted La in place of Pm, and only the DFT relaxation tells the two apart. There Pm is trivalent, with its 4f electrons held in the core, so their levels are left out of the gap. The blank's layer has as many cations as this one. What HSE06 adds to the blank is taken from a blank with eight. No cell was tested for whether bonds still join the silica to the hafnia.", "check_against_measurements": "At this dose the method failed its check. With La, Al and Y, mean shifts from the blank were 0.165 V off, where predicting no shift gives 0.166, though the three came out in the measured order. From the stack with no layer, which wasn't the check's zero, they were 0.05 V off. The measured values were interpolated or scaled from other doses, and the other elements and quantities are unchecked at this one. No measured shift was compared for Pm.", "limits": "There is no silicon channel, gate metal or fixed charge, and the layer was put at the interface by hand. The potentials have no explicit long-range electrostatics. PET-MAD's energies favour large dipoles more than r²SCAN's do, so it probably exaggerates differences between layers. The slab's free faces can set its gap. The melt's height is fixed by an assumed volume for each oxide, which the added thickness mostly repeats.", "note": "This is one small glass. Its step scatters from glass to glass by 0.6 to 1.2 V, depending on the layer, so only the mean of many is a prediction. A state's shares are as our DFT code divides it among the atoms, and another division would give other shares.", "caution": "Some of these results are doubtful; see the notes after them.", "zero_of_the_shifts": "The blank only adds HfO₂ to HfO₂, which should shift nothing, yet its vacuum step lies 0.21 ± 0.05 V from that of the stack with no layer, for an unknown cause. So the zero of these shifts is unsure by about that much, and those from the blank were mostly more negative than the measured ones.", "threshold_shift_of_all_cells_V": {"mean": -0.421, "standard_error": 0.082, "cells": 128, "mean_from_the_stack_with_no_layer": -0.207}, "r2SCAN": {"vacuum_step_hafnia_less_silica_eV": -1.355, "slab_gap_eV": 3.823, "highest_filled_state_shares": {"Si": 0.0, "O": 0.95, "Hf": 0.04, "Pm": 0.01}, "lowest_empty_state_shares": {"Si": 0.02, "O": 0.4, "Hf": 0.29, "Pm": 0.3}, "threshold_shift_V": 0.021, "largest_force_left_eV_per_angstrom": 0.089, "dopants": {"Pm": {"effective_coordination_number": 4.62, "oxygen_bond_angstrom": 2.35, "share_of_its_oxygens_on_Si": 0.67, "share_of_its_oxygens_on_Hf": 0.67}}, "Si_O_Si_bridges": 41, "oxygens_on_one_Si": 14, "O_O_bonds": 0}, "structure_from_the_learned_potentials": {"cell_angstrom": [10.5, 10.5, 28.0], "elements": "Si O O Si Si O O O O Si O O O Si O Si O Si O O O O Si O Si Si Si Si O O Si O O O Si Si Si Si O O O O Si O O O Si O O O O O O O O Si O O O O O O O O O Si O Si O Si O Si O O O Hf O O Hf O Hf Hf Hf O O Hf Hf O Hf O O O Hf O Hf O O O O O Hf Hf O O Hf O Hf O O O O O O Hf Hf O O Hf O O O O O Hf O Hf O O O Hf O Hf O O O Hf Hf O O Hf O O O O Pm O O O Pm O O Pm Pm O", "tags": "0111101011101010110111000111001100110100100001010011111111011110001000012122112121212112222112111121222122111121111221221211222222122112121121211111111111", "positions_angstrom": [[6.169, 8.598, 8.558], [0.785, 10.289, 11.35], [9.611, 3.08, 9.858], [9.704, 10.048, 11.028], [6.122, 4.695, 14.289], [3.147, 6.063, 6.799], [0.74, 5.366, 10.9], [7.966, 6.501, 6.056], [5.486, 8.447, 10.04], [8.882, 9.611, 13.906], [5.508, 3.208, 14.727], [3.481, 0.656, 8.219], [7.671, 4.265, 14.092], [1.668, 5.991, 7.489], [7.465, 8.806, 13.937], [1.436, 3.488, 6.19], [8.853, 0.038, 15.247], [1.149, 9.628, 14.278], [7.749, 8.847, 8.75], [1.624, 3.178, 12.112], [5.241, 0.717, 10.268], [1.508, 7.775, 11.292], [9.06, 3.06, 6.536], [9.16, 4.525, 7.18], [2.323, 1.757, 8.407], [6.13, 9.751, 13.853], [3.966, 5.072, 12.268], [1.87, 6.4, 10.555], [2.502, 4.258, 5.177], [5.231, 5.897, 5.399], [8.562, 7.647, 9.58], [5.397, 9.554, 12.421], [0.892, 1.212, 8.928], [1.892, 6.64, 8.969], [4.907, 9.726, 10.884], [0.465, 1.934, 15.264], [6.396, 6.218, 6.543], [1.993, 9.254, 11.573], [6.425, 4.864, 7.48], [9.197, 1.808, 7.569], [10.281, 8.754, 14.064], [5.918, 7.503, 7.399], [6.14, 3.351, 6.903], [2.119, 2.193, 6.854], [5.834, 2.175, 7.973], [2.846, 2.575, 9.756], [3.899, 4.96, 5.827], [3.309, 9.568, 10.757], [10.445, 3.09, 5.596], [4.702, 3.563, 6.154], [0.039, 4.829, 13.541], [2.296, 9.222, 13.192], [5.346, 5.462, 13.041], [6.461, 0.863, 14.01], [3.394, 6.048, 11.13], [2.968, 2.542, 11.388], [4.193, 3.598, 11.694], [9.133, 0.549, 9.929], [7.493, 2.953, 6.021], [2.826, 5.056, 13.5], [7.943, 6.536, 10.557], [9.562, 8.533, 10.52], [3.34, 1.296, 12.338], [9.209, 6.753, 8.387], [0.376, 6.528, 6.569], [5.028, 0.92, 8.638], [8.941, 10.333, 12.458], [9.854, 1.72, 9.052], [5.696, 10.062, 8.137], [9.309, 6.097, 6.939], [1.32, 4.409, 7.55], [1.448, 4.103, 13.439], [7.267, 10.153, 21.005], [0.815, 1.347, 16.732], [2.013, 2.418, 22.771], [5.517, 3.789, 21.295], [8.932, 8.864, 19.191], [0.25, 3.938, 17.249], [3.769, 6.372, 22.398], [2.152, 8.773, 19.165], [2.017, 3.788, 21.298], [5.443, 10.004, 17.469], [9.016, 9.039, 21.298], [5.513, 0.978, 18.884], [5.52, 5.227, 22.822], [7.303, 2.232, 18.635], [0.063, 7.441, 18.697], [7.265, 7.627, 20.814], [0.269, 6.374, 22.398], [0.264, 7.626, 20.814], [9.017, 7.669, 22.771], [5.374, 8.772, 19.166], [2.067, 10.054, 17.56], [5.519, 10.477, 22.821], [2.073, 4.827, 17.403], [1.996, 9.279, 15.582], [1.424, 6.027, 15.883], [8.961, 3.344, 19.207], [2.014, 7.667, 22.773], [0.244, 9.189, 17.46], [2.016, 9.038, 21.299], [7.269, 6.374, 22.397], [3.762, 7.626, 20.815], [3.762, 0.771, 16.977], [0.267, 1.125, 22.396], [0.267, 10.152, 21.008], [0.21, 2.395, 18.631], [5.819, 6.227, 18.566], [1.988, 1.043, 18.924], [6.938, 0.973, 16.807], [0.263, 2.376, 20.812], [3.8, 6.047, 17.127], [0.859, 0.723, 14.215], [7.466, 2.191, 15.242], [7.551, 7.316, 18.714], [9.017, 10.477, 22.821], [3.76, 2.376, 20.812], [5.448, 4.701, 17.323], [0.269, 4.903, 21.008], [2.018, 10.476, 22.822], [2.041, 3.546, 19.133], [5.514, 2.419, 22.767], [1.823, 6.313, 18.72], [3.796, 7.391, 18.762], [2.02, 5.226, 22.823], [3.767, 1.125, 22.396], [9.014, 2.419, 22.767], [3.767, 4.902, 21.008], [5.515, 7.668, 22.77], [9.017, 3.79, 21.296], [7.183, 3.508, 16.929], [7.268, 1.125, 22.394], [3.766, 10.152, 21.008], [9.062, 1.022, 18.32], [3.742, 3.51, 17.142], [5.516, 9.04, 21.297], [3.747, 2.118, 18.696], [7.262, 2.378, 20.811], [5.547, 3.518, 19.076], [8.862, 9.839, 17.235], [9.018, 5.227, 22.821], [7.105, 8.844, 17.255], [7.268, 4.904, 21.006], [3.774, 8.675, 17.212], [3.949, 1.419, 14.49], [5.05, 9.504, 15.044], [9.119, 7.254, 17.04], [9.084, 6.213, 19.249], [9.186, 4.73, 11.262], [5.893, 5.691, 15.548], [1.613, 3.061, 14.767], [9.59, 5.343, 15.686], [3.382, 7.314, 15.204], [9.484, 2.576, 15.136]]}, "structure_after_r2SCAN": {"cell_angstrom": [10.5, 10.5, 28.0], "elements": "Si O O Si Si O O O O Si O O O Si O Si O Si O O O O Si O Si Si Si Si O O Si O O O Si Si Si Si O O O O Si O O O Si O O O O O O O O Si O O O O O O O O O Si O Si O Si O Si O O O Hf O O Hf O Hf Hf Hf O O Hf Hf O Hf O O O Hf O Hf O O O O O Hf Hf O O Hf O Hf O O O O O O Hf Hf O O Hf O O O O O Hf O Hf O O O Hf O Hf O O O Hf Hf O O Hf O O O O Pm O O O Pm O O Pm Pm O", "tags": "0111101011101010110111000111001100110100100001010011111111011110001000012122112121212112222112111121222122111121111221221211222222122112121121211111111111", "positions_angstrom": [[6.169, 8.598, 8.558], [0.685, 10.319, 11.354], [9.588, 3.059, 9.878], [9.611, 10.07, 10.992], [6.003, 4.817, 14.234], [3.147, 6.063, 6.799], [0.751, 5.358, 10.906], [7.966, 6.501, 6.056], [5.447, 8.454, 10.023], [8.709, 9.742, 13.814], [5.364, 3.337, 14.658], [3.481, 0.656, 8.219], [7.552, 4.378, 14.046], [1.668, 5.991, 7.489], [7.292, 8.948, 13.896], [1.436, 3.488, 6.19], [8.687, 0.196, 15.134], [0.981, 9.721, 14.154], [7.749, 8.847, 8.75], [1.523, 3.188, 12.09], [5.205, 0.718, 10.267], [1.41, 7.809, 11.234], [9.06, 3.06, 6.536], [9.16, 4.525, 7.18], [2.323, 1.757, 8.407], [5.959, 9.892, 13.794], [3.862, 5.135, 12.237], [1.828, 6.432, 10.545], [2.502, 4.258, 5.177], [5.231, 5.897, 5.399], [8.543, 7.631, 9.583], [5.245, 9.555, 12.393], [0.892, 1.212, 8.928], [1.892, 6.64, 8.969], [4.822, 9.726, 10.845], [0.308, 2.022, 15.155], [6.396, 6.218, 6.543], [1.904, 9.282, 11.524], [6.425, 4.864, 7.48], [9.197, 1.808, 7.569], [10.098, 8.876, 13.942], [5.918, 7.503, 7.399], [6.14, 3.351, 6.903], [2.119, 2.193, 6.854], [5.834, 2.175, 7.973], [2.825, 2.578, 9.762], [3.899, 4.96, 5.827], [3.22, 9.593, 10.702], [10.445, 3.09, 5.596], [4.702, 3.563, 6.154], [-0.116, 4.855, 13.44], [2.171, 9.221, 13.151], [5.234, 5.554, 12.987], [6.292, 1.009, 13.878], [3.358, 6.134, 11.102], [2.884, 2.556, 11.399], [4.077, 3.644, 11.715], [9.092, 0.526, 9.841], [7.493, 2.953, 6.021], [2.683, 5.15, 13.442], [7.954, 6.492, 10.547], [9.489, 8.536, 10.552], [3.241, 1.325, 12.37], [9.209, 6.753, 8.387], [0.376, 6.528, 6.569], [5.028, 0.92, 8.638], [8.776, 10.443, 12.359], [9.854, 1.72, 9.052], [5.696, 10.062, 8.137], [9.309, 6.097, 6.939], [1.32, 4.409, 7.55], [1.321, 4.17, 13.364], [7.028, 10.257, 20.852], [0.582, 1.432, 16.634], [1.774, 2.522, 22.618], [5.278, 3.893, 21.143], [8.692, 8.947, 19.025], [0.018, 4.054, 17.11], [3.53, 6.477, 22.245], [1.924, 8.861, 19.021], [1.778, 3.892, 21.145], [5.223, 10.079, 17.3], [8.777, 9.143, 21.145], [5.271, 1.074, 18.717], [5.281, 5.332, 22.669], [7.069, 2.347, 18.501], [-0.195, 7.481, 18.551], [7.027, 7.731, 20.661], [0.03, 6.478, 22.245], [0.025, 7.73, 20.661], [8.778, 7.773, 22.618], [5.145, 8.869, 19.005], [1.812, 10.135, 17.443], [5.28, 10.582, 22.668], [1.86, 4.909, 17.239], [1.747, 9.33, 15.493], [1.201, 6.126, 15.718], [8.733, 3.458, 19.062], [1.775, 7.772, 22.62], [-0.014, 9.249, 17.31], [1.777, 9.142, 21.147], [7.03, 6.478, 22.244], [3.523, 7.73, 20.662], [3.506, 0.859, 16.827], [0.028, 1.229, 22.243], [0.028, 10.256, 20.855], [-0.022, 2.514, 18.499], [5.561, 6.322, 18.446], [1.764, 1.129, 18.811], [6.738, 1.078, 16.675], [0.024, 2.48, 20.659], [3.575, 6.125, 16.969], [0.72, 0.819, 14.11], [7.322, 2.295, 15.132], [7.317, 7.391, 18.563], [8.778, 10.581, 22.669], [3.522, 2.48, 20.659], [5.228, 4.795, 17.193], [0.03, 5.007, 20.856], [1.779, 10.581, 22.669], [1.814, 3.646, 18.967], [5.275, 2.523, 22.614], [1.588, 6.399, 18.545], [3.581, 7.477, 18.612], [1.781, 5.33, 22.67], [3.528, 1.229, 22.243], [8.775, 2.523, 22.614], [3.528, 5.006, 20.855], [5.276, 7.773, 22.617], [8.778, 3.894, 21.143], [6.998, 3.615, 16.821], [7.029, 1.23, 22.242], [3.527, 10.256, 20.855], [8.834, 1.144, 18.214], [3.534, 3.588, 16.983], [5.278, 9.144, 21.144], [3.512, 2.2, 18.546], [7.024, 2.482, 20.658], [5.312, 3.617, 18.936], [8.641, 9.983, 17.134], [8.779, 5.332, 22.669], [6.912, 8.943, 17.102], [7.029, 5.009, 20.853], [3.542, 8.745, 17.056], [3.876, 1.568, 14.486], [4.878, 9.739, 15.002], [8.894, 7.156, 16.929], [8.827, 6.315, 19.206], [9.215, 4.738, 11.228], [5.769, 5.813, 15.482], [1.479, 3.152, 14.717], [9.406, 5.339, 15.552], [3.021, 7.41, 15.136], [9.338, 2.693, 15.014]]}, "notes_on_the_results": {"known_limit": "Where our DFT code holds a lanthanide's 4f shell in the core, it uses pslibrary's PAW files with an added f projector. That projector was set by agreement with VASP, so a repeat in VASP isn't wholly independent. "}, "run_times": ["melt and quench of 2 cells with the learned potential PET-MAD, 64 runs (154 atoms): 2,827 to 5,290 s each on 4 vCPUs (AMD EPYC).", "r²SCAN relaxation in our DFT code, 128 runs (154 atoms): 116 to 854 s each on 16 vCPUs (AMD EPYC, Intel Xeon).", "HSE06 single point in our DFT code, 4 runs (154 atoms): 492 to 603 s each on 16 vCPUs (AMD EPYC)."]}